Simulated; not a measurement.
{"formula": "NdNi2Sb2", "space_group": "P4/nmm", "property": "plasma frequency and Fermi velocity", "method": {"name": "r²SCAN", "program": "Our DFT code and BoltzTraP2 26.3.1", "known_error": "In our tests on 28 metals, its plasma frequencies missed the measured ones by 13% in the median and were mostly too high, most of all in the magnets Fe and FeSn, at 1.7 and 2.6 times the measured."}, "notes": ["BoltzTraP2 interpolated the bands from 4609 irreducible k-points. The sums over the Fermi surface are at 300 K, without spin–orbit coupling. The plasma frequency is Drude's, unscreened. All electrons are taken to have one mean free path λ, which isn't calculated. Correlations that make electrons heavier are left out.", "The remaining notes are on the crystal's structure and ground state.", "Nd is calculated as trivalent, with its 4f electrons held in the core, so their moment and levels are left out. Its PAW file is pslibrary's, regenerated with an added f projector that was set by agreement with VASP.", "The ground state's values with spin–orbit coupling are our DFT code's without it, plus the changes that VASP finds in r²SCAN, since our DFT code can't add it with our PAW files that hold 4f electrons in the core."], "caution": "The crystal's structure or ground state is in some doubt; see the notes after the results.", "values": {"plasma_frequency_eV": 3.81, "rms_fermi_velocity_1e5_m_per_s": 5.31, "resistivity_times_mean_free_path_1e-16_ohm_m2": 19.2, "lowest_plasma_frequency_eV": 3.31, "highest_plasma_frequency_eV": 4.03, "resistivity_times_mean_free_path_along_best_axis_1e-16_ohm_m2": 16.7, "resistivity_times_mean_free_path_along_worst_axis_1e-16_ohm_m2": 27.0}, "structure": {"origin_choice": 2, "cell": {"a": 4.454, "c": 9.955}, "sites": [["Nd", "2c", 0.25, 0.25, 0.2385], ["Ni", "2a", 0.75, 0.25, 0], ["Ni", "2c", 0.25, 0.25, 0.6228], ["Sb", "2b", 0.75, 0.25, 0.5], ["Sb", "2c", 0.25, 0.25, 0.8742]], "relaxed_in": "r²SCAN", "starting_structure": "a calculated one from the Materials Project"}, "ground_state": {"method": "r²SCAN", "program": "our DFT code", "energy_above_hull_meV_per_atom": 0, "magnetic_order_without_4f_moments": "none"}, "notes_on_the_results": {"notes": ["The plasma frequency is 4.03 eV in the ab plane and 3.31 along c, with a root mean square of 3.81. On their own k-mesh, these sums have 0.39 states per eV and atom at the Fermi level.", "The resistivity times λ is 16.7 × 10⁻¹⁶ Ω m² in the ab plane and 27.0 along c, with a harmonic mean of 19.2.", "The remaining notes are on the crystal's structure and ground state.", "Learned potentials relaxed some other structures of this formula and put them higher, and DFT didn't calculate them, so one may still be lower."]}, "run_times": {"this_property": ["Our DFT code, r²SCAN single point with band energies (10 atoms, 256 k-points, bands at 50 k-points): 18 s on 4 vCPUs (AMD EPYC).", "Our DFT code, r²SCAN single point with band energies, 14 runs (10 atoms, 256 k-points): from 11 s (bands at 115 k-points) to 42 s (bands at 1,152 k-points) on 16 vCPUs (AMD EPYC), summing to 6.2 min.", "BoltzTraP2, band interpolation and Boltzmann transport, 5 runs (10 atoms, 7 bands): from 4 s (50 irreducible k-points) to 22 s (1,680 irreducible k-points) on 4 vCPUs (AMD EPYC), summing to 42 s.", "BoltzTraP2, band interpolation and Boltzmann transport (10 atoms, 7 bands, 4,609 irreducible k-points): 89 s on 32 vCPUs (Intel Xeon).", "Together these used 2.5 vCPU-hours."]}}